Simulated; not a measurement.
{"material": "CuZn(110) on La-ended La₂SiO₅(010) (X1 oxyorthosilicate structure)", "family": "metal films on oxides and halides", "design": {"metal": "CuZn(110)", "substrate": "La2SiO5(010):La"}, "interface": "CuZn(110) on La-ended La₂SiO₅(010) (X1 oxyorthosilicate structure)", "metal_structure": "caesium chloride", "model": "A clean film on a clean face, at 0 K. It is strained to a common cell with at least six of its atoms to a layer, and never to a smaller one or a multiple of that, even where the two lattices match, so it usually meets the face at many different sites. The work of adhesion is the work to part them, or twice the metal's surface energy if that is less. The contact angle follows from it by the Young–Dupré equation.", "method": "r²SCAN+rVV10 with PAW at 450 eV, in the DFT code. The learned potential PET-MAD searched for the face's reconstruction and the film's placing, and DFT relaxed the lowest that it found, with the ceramic's lower half held and the film's outer layers rigid. There is no dipole correction. Each material's crystal and surface energy, and an insulator's band edges, were calculated once beforehand, and aren't among this design's timed runs.", "check_against_measurements": {"summary": "The work of adhesion was compared with published wetting, mostly read at second hand (Harding 1970, Ogino 1973, Li 1992, Gladkikh 2015, and others). Nearly all is of liquid drops, whose works were divided by 0.78, the median ratio of the liquids' measured tensions to the calculated surface energies. On 46 pairs, changes were 0.73 J/m² off, against 0.84 for predicting none, but changes of substrate alone were no better than predicting none, and Fe, Co and Ni on silica came out about 1 J/m² too low. So the least change is supported only for a change of metal. A single contact angle, fitted to all pairs, does better, at 0.60. Pairs that reacted in the laboratory were left out, though some are allowed here, such as Ti on MgO. The angle was not scored, and the height and the barrier are unchecked. Three pairs that were found later, on Y₂O₃ and BaTiO₃, were missed by 0.4 to 0.6 J/m², and leave those figures nearly as they are. Only 16 of the listed crystals were compared, so the rest are unchecked, as are films of Sb, Bi and compounds.", "properties": {"work of adhesion": {"bar": "missed, with an error in a change of 0.73 J/m² where at most 0.45 was allowed, and 73% of signs right where 80% were needed", "least_change_taken_as_resolved": "0.8 J/m²"}}, "failed": {"a work of adhesion's change between two substrates": "an error in a change of 0.68 J/m², against a bar of 0.45 and 0.60 for predicting no change"}}, "warnings": ["This face's ending names its highest atoms, or an ionic crystal's highest cation, which needn't make up its whole outer plane.", "The film is perfectly ordered, and none of its elements is let gather at a face. Its contact angle is only formal."], "work_of_adhesion_J_per_m2": 0.95, "work_to_part_J_per_m2": 0.95, "work_to_part_before_sides_relax_J_per_m2": 1.25, "work_to_part_by_PET_MAD_J_per_m2": 0.74, "given_back_as_sides_relax_J_per_m2": {"film": 0.15, "ceramic": 0.15}, "contact_angle_degrees": 114, "metal_surface_energy_J_per_m2": 1.61, "ceramic_surface_energy_mean_of_both_faces_J_per_m2": 1.41, "first_layer_above_highest_ceramic_atom_angstrom": 2.32, "first_layer_to_nearest_ceramic_atom": {"Cu–La": {"least_angstrom": 2.85, "mean_angstrom": 3.5, "film_atoms": 5, "film_atoms_near_the_least": 2, "near_means_within_angstrom": 0.35}, "Cu–O": {"least_angstrom": 3.5, "mean_angstrom": 3.61, "film_atoms": 5, "film_atoms_near_the_least": 5, "near_means_within_angstrom": 0.35}, "Cu–Si": {"least_angstrom": 4.98, "mean_angstrom": 5.72, "film_atoms": 5, "film_atoms_near_the_least": 1, "near_means_within_angstrom": 0.35}, "Zn–La": {"least_angstrom": 3.3, "mean_angstrom": 3.55, "film_atoms": 5, "film_atoms_near_the_least": 3, "near_means_within_angstrom": 0.35}, "Zn–O": {"least_angstrom": 1.97, "mean_angstrom": 2.67, "film_atoms": 5, "film_atoms_near_the_least": 3, "near_means_within_angstrom": 0.35}, "Zn–Si": {"least_angstrom": 4.84, "mean_angstrom": 5.45, "film_atoms": 5, "film_atoms_near_the_least": 2, "near_means_within_angstrom": 0.35}}, "in_the_top_angstrom_of_a_cell_of_the_bare_face": "2 La and 4 O", "area_angstrom2": 61.9, "film_principal_strains": [0.067, -0.0284], "angle_as_laid_between_film_shortest_in_plane_bond_and_face_shortest_repeat_degrees": 20.1, "k_mesh": [4, 3, 1], "electron_barrier_with_HSE06_edges_eV": 2.25, "ceramic_HSE06_gap_on_its_mesh_eV": 6.28, "barrier_range_over_the_middle_atoms_eV": 0.73, "barrier_definition": "The bulk's HSE06 conduction edge, lined up on the electrostatic potential at the slab's middle atoms, less the slab's r²SCAN+rVV10 Fermi level. The range is the span of those atoms' line-ups. That span is between single sites of a thin, relaxed slab, and isn't the mean's error. In 173 test designs the innermost atoms alone moved the mean by at most about 0.25 eV.", "bulk_HSE06_and_r2SCAN_edges_seconds_on_16_CPUs": 377, "crystals": ["La₂SiO₅ is indexed in P21/c, with a = 9.288 Å, b = 7.463 Å, c = 7.031 Å, β = 108.5°, as DFT relaxed it. It started from the Materials Project's entry mp-5152, which PET-MAD relaxed first.", "CuZn is indexed in Pm-3m, with a = 2.906 Å, as DFT relaxed it. It started from the Crystallography Open Database's entry 9008814, which PET-MAD relaxed first."], "structure_relaxed_by_PET_MAD": {"cell_angstrom": [[7.031, 0.0, 0.0], [2.953, 8.806, 0.0], [0.0, 0.0, 34.027]], "elements": ["La", "O", "O", "La", "O", "O", "La", "O", "O", "La", "Si", "O", "O", "O", "O", "Si", "La", "O", "O", "La", "O", "O", "La", "O", "O", "La", "Si", "O", "O", "O", "O", "Si", "La", "O", "O", "La", "O", "O", "La", "O", "O", "La", "Si", "O", "O", "O", "O", "Si", "La", "O", "O", "La", "O", "O", "La", "O", "O", "La", "Si", "O", "O", "O", "O", "Si", "Zn", "Zn", "Zn", "Zn", "Zn", "Cu", "Cu", "Cu", "Cu", "Cu", "Zn", "Zn", "Zn", "Zn", "Zn", "Cu", "Cu", "Cu", "Cu", "Cu", "Zn", "Zn", "Zn", "Zn", "Zn", "Cu", "Cu", "Cu", "Cu", "Cu", "Zn", "Zn", "Zn", "Zn", "Zn", "Cu", "Cu", "Cu", "Cu", "Cu"], "positions_angstrom": [[3.195, 4.649, 19.809], [5.484, 5.506, 19.888], [1.063, 3.679, 19.944], [5.394, 7.778, 19.606], [4.126, 0.54, 18.744], [3.13, 7.135, 19.901], [8.928, 7.677, 17.955], [4.456, 3.233, 18.165], [2.096, 5.361, 17.867], [6.821, 4.322, 18.24], [4.406, 1.683, 17.646], [6.698, 6.81, 17.603], [4.321, 7.792, 17.31], [5.814, 1.256, 16.906], [3.269, 1.725, 16.444], [5.522, 7.005, 16.467], [3.032, 4.186, 16.079], [7.812, 3.341, 16.089], [5.17, 5.475, 16.031], [1.003, 0.971, 15.757], [9.266, 7.968, 15.153], [5.861, 7.931, 15.195], [4.503, 0.966, 14.353], [1.848, 5.443, 14.272], [4.347, 3.346, 14.211], [6.563, 4.311, 14.279], [9.07, 7.015, 13.86], [6.712, 1.796, 13.78], [2.144, 1.175, 13.531], [7.822, 7.588, 12.975], [3.28, 6.988, 12.789], [0.895, 1.774, 12.667], [3.38, 4.519, 12.341], [5.646, 5.406, 12.32], [8.11, 3.354, 12.268], [5.482, 7.832, 12.122], [4.041, 0.889, 11.376], [0.614, 0.857, 11.379], [9.002, 7.651, 10.564], [4.752, 3.325, 10.448], [2.148, 5.282, 10.501], [6.888, 4.609, 10.467], [4.402, 1.766, 10.079], [6.78, 7.083, 9.864], [4.339, 7.59, 10.015], [5.58, 0.983, 9.232], [3.207, 1.915, 8.947], [5.432, 7.104, 8.93], [3.194, 4.381, 8.369], [7.787, 3.578, 8.479], [5.388, 5.584, 8.367], [0.941, 1.282, 8.968], [2.572, 6.842, 8.183], [5.32, 8.224, 7.728], [4.588, 0.858, 6.802], [2.102, 5.086, 6.354], [4.977, 3.192, 6.811], [6.723, 4.484, 6.644], [2.289, 6.706, 6.583], [7.289, 0.803, 6.786], [2.617, 0.568, 5.5], [7.977, 7.459, 6.141], [3.69, 7.233, 5.8], [4.414, 8.622, 6.276], [3.0, 1.776, 22.253], [5.605, 5.374, 21.95], [8.094, 8.963, 22.221], [7.779, 3.488, 21.865], [3.154, 7.258, 21.969], [0.587, 0.942, 22.419], [3.189, 4.399, 22.626], [5.726, 8.042, 22.532], [5.332, 2.756, 22.409], [7.9, 6.33, 22.479], [4.53, 8.84, 24.492], [4.243, 3.487, 24.531], [6.728, 6.992, 24.503], [6.4, 1.751, 24.421], [1.942, 5.318, 24.476], [1.749, 2.727, 24.249], [4.331, 6.239, 24.059], [4.007, 0.858, 24.428], [6.646, 4.386, 24.04], [9.187, 7.926, 24.304], [2.646, 1.463, 26.472], [5.233, 4.986, 26.472], [7.82, 8.508, 26.472], [7.455, 3.224, 26.472], [3.011, 6.747, 26.472], [0.241, 0.583, 26.472], [2.828, 4.105, 26.472], [5.416, 7.628, 26.472], [5.05, 2.344, 26.472], [7.638, 5.866, 26.472], [4.305, 8.508, 28.527], [3.939, 3.224, 28.527], [6.527, 6.747, 28.527], [6.161, 1.463, 28.527], [1.717, 4.986, 28.527], [1.535, 2.344, 28.527], [4.122, 5.866, 28.527], [3.757, 0.583, 28.527], [6.344, 4.105, 28.527], [8.931, 7.628, 28.527]]}, "structure_relaxed_by_DFT": {"cell_angstrom": [[7.031, 0.0, 0.0], [2.953, 8.806, 0.0], [0.0, 0.0, 34.027]], "elements": ["La", "O", "O", "La", "O", "O", "La", "O", "O", "La", "Si", "O", "O", "O", "O", "Si", "La", "O", "O", "La", "O", "O", "La", "O", "O", "La", "Si", "O", "O", "O", "O", "Si", "La", "O", "O", "La", "O", "O", "La", "O", "O", "La", "Si", "O", "O", "O", "O", "Si", "La", "O", "O", "La", "O", "O", "La", "O", "O", "La", "Si", "O", "O", "O", "O", "Si", "Zn", "Zn", "Zn", "Zn", "Zn", "Cu", "Cu", "Cu", "Cu", "Cu", "Zn", "Zn", "Zn", "Zn", "Zn", "Cu", "Cu", "Cu", "Cu", "Cu", "Zn", "Zn", "Zn", "Zn", "Zn", "Cu", "Cu", "Cu", "Cu", "Cu", "Zn", "Zn", "Zn", "Zn", "Zn", "Cu", "Cu", "Cu", "Cu", "Cu"], "positions_angstrom": [[3.243, 4.678, 19.77], [5.549, 5.528, 19.88], [1.111, 3.69, 19.939], [5.416, 7.794, 19.582], [4.172, 0.544, 18.731], [3.156, 7.164, 19.868], [8.932, 7.679, 17.934], [4.497, 3.242, 18.128], [2.089, 5.367, 17.834], [6.856, 4.339, 18.226], [4.435, 1.684, 17.626], [6.708, 6.814, 17.545], [4.331, 7.818, 17.263], [5.829, 1.248, 16.861], [3.278, 1.718, 16.438], [5.526, 7.015, 16.419], [3.048, 4.177, 16.074], [7.82, 3.337, 16.082], [5.164, 5.479, 15.996], [1.008, 0.966, 15.737], [9.242, 7.964, 15.146], [5.851, 7.928, 15.128], [4.513, 0.957, 14.355], [1.845, 5.43, 14.262], [4.344, 3.348, 14.188], [6.569, 4.306, 14.277], [9.066, 7.006, 13.853], [6.711, 1.798, 13.775], [2.146, 1.17, 13.52], [7.827, 7.577, 12.947], [3.286, 6.984, 12.787], [0.895, 1.774, 12.667], [3.38, 4.519, 12.341], [5.646, 5.406, 12.32], [8.11, 3.354, 12.268], [5.482, 7.832, 12.122], [4.041, 0.889, 11.376], [0.614, 0.857, 11.379], [9.002, 7.651, 10.564], [4.752, 3.325, 10.448], [2.148, 5.282, 10.501], [6.888, 4.609, 10.467], [4.402, 1.766, 10.079], [6.78, 7.083, 9.864], [4.339, 7.59, 10.015], [5.58, 0.983, 9.232], [3.207, 1.915, 8.947], [5.432, 7.104, 8.93], [3.194, 4.381, 8.369], [7.787, 3.578, 8.479], [5.388, 5.584, 8.367], [0.941, 1.282, 8.968], [2.572, 6.842, 8.183], [5.32, 8.224, 7.728], [4.588, 0.858, 6.802], [2.102, 5.086, 6.354], [4.977, 3.192, 6.811], [6.723, 4.484, 6.644], [2.289, 6.706, 6.583], [7.289, 0.803, 6.786], [2.617, 0.568, 5.5], [7.977, 7.459, 6.141], [3.69, 7.233, 5.8], [4.414, 8.622, 6.276], [3.016, 1.833, 22.248], [5.618, 5.424, 21.964], [8.105, 9.017, 22.206], [7.819, 3.576, 21.879], [3.214, 7.263, 21.983], [0.598, 0.982, 22.38], [3.227, 4.464, 22.614], [5.75, 8.088, 22.5], [5.349, 2.81, 22.391], [7.91, 6.414, 22.428], [4.556, 8.897, 24.433], [4.252, 3.504, 24.494], [6.769, 7.058, 24.457], [6.427, 1.798, 24.371], [1.945, 5.379, 24.413], [1.764, 2.796, 24.226], [4.378, 6.256, 24.118], [4.034, 0.904, 24.398], [6.644, 4.452, 24.066], [9.227, 7.981, 24.266], [2.604, 1.422, 26.406], [5.192, 4.944, 26.406], [7.779, 8.467, 26.406], [7.414, 3.183, 26.406], [2.97, 6.706, 26.406], [0.2, 0.541, 26.406], [2.787, 4.064, 26.406], [5.374, 7.586, 26.406], [5.009, 2.303, 26.406], [7.596, 5.825, 26.406], [4.264, 8.467, 28.461], [3.898, 3.183, 28.461], [6.485, 6.706, 28.461], [6.12, 1.422, 28.461], [1.676, 4.944, 28.461], [1.493, 2.303, 28.461], [4.081, 5.825, 28.461], [3.715, 0.541, 28.461], [6.303, 4.064, 28.461], [8.89, 7.586, 28.461]]}, "run_times": ["search of a film's placings with PET-MAD (104 atoms): 110 s on 16 vCPUs (AMD EPYC).", "r²SCAN+rVV10 relaxation of a slab, 5 runs (40 to 104 atoms): 47 to 280 s each on 16 vCPUs (AMD EPYC, Intel Xeon).", "r²SCAN+rVV10 levels of a slab (104 atoms): 159 s on 16 vCPUs (Intel Xeon)."]}